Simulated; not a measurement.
{"material": "amorphous SiO₂/largely crystalline HfO₂ with an oxide layer of 75% Nb and 25% Ta", "family": "dipole layers between amorphous silica and largely crystalline hafnia", "design": {"dopant": "Ta", "codopant": "Nb", "share": 75}, "added_cations_1e14_per_cm2": {"Nb": 5.44, "Ta": 1.81}, "method": "Learned potentials made this structure. NEP89 quenched the two films, and PET-MAD relaxed them, and then, with every mass set to 25 u, melted the middle of the stack at 5000 K, held it at 3200 K for 4.5 ps, cooled it to 1400 K in 9 ps and then to 100 K, and relaxed it. r²SCAN at 500 eV (PAW, Γ point, dipole correction) then relaxed it for up to 12 steps, towards 0.12 eV/Å. Atoms tagged 0 stayed where the potentials put them, and those tagged 2 moved as one body. The undoped stacks' and crystalline oxides' values were calculated beforehand in the DFT code, with the same PAW files. A threshold shift is the vacuum step of a blank, which is the same stack with a layer of HfO₂, less this stack's.", "check_against_measurements": "This method missed its check: for six elements, differences between mean shifts were 0.32 V off, where 0.25 was allowed and predicting no change gives 0.44. That supports a large change's direction, and not its size. The other quantities are unchecked. No measured shift was compared for Nb.", "limits": "There is no silicon channel, gate metal or fixed charge, and the layer was put at the interface by hand. The potentials have no explicit long-range electrostatics. PET-MAD's energies favour large dipoles more than r²SCAN's do, so it probably exaggerates differences between layers. The slab's free faces can set its gap. The melt's height is fixed by an assumed volume for each oxide, which the added thickness mostly repeats.", "note": "This is one small glass. Its step scatters from glass to glass by 0.6 to 1.2 V, depending on the layer, so only the mean of many is a prediction. A state's shares are as the DFT code divides it among the atoms, and another division would give other shares.", "zero_of_the_shifts": "The blank only adds HfO₂ to HfO₂, which should shift nothing, yet its vacuum step lies 0.26 ± 0.05 V from that of the stack with no layer, for an unknown cause. So the zero of these shifts is unsure by about that much, and those from the blank were mostly more negative than the measured ones.", "threshold_shift_of_all_cells_V": {"mean": -0.292, "standard_error": 0.065, "cells": 128, "mean_from_the_stack_with_no_layer": -0.027}, "r2SCAN": {"vacuum_step_hafnia_less_silica_eV": -1.257, "slab_gap_eV": 3.299, "highest_filled_state_shares": {"Si": 0.0, "O": 0.95, "Hf": 0.05, "Ta": 0.0, "Nb": 0.0}, "lowest_empty_state_shares": {"Si": 0.0, "O": 0.34, "Hf": 0.05, "Ta": 0.06, "Nb": 0.55}, "threshold_shift_V": -0.538, "largest_force_left_eV_per_angstrom": 0.083, "dopants": {"Nb": {"effective_coordination_number": 4.67, "oxygen_bond_angstrom": 1.924, "share_of_its_oxygens_on_Si": 0.04, "share_of_its_oxygens_on_Hf": 0.86}, "Ta": {"effective_coordination_number": 5.66, "oxygen_bond_angstrom": 1.972, "share_of_its_oxygens_on_Si": 0.08, "share_of_its_oxygens_on_Hf": 0.67}}, "Si_O_Si_bridges": 46, "oxygens_on_one_Si": 4, "O_O_bonds": 0}, "structure_from_the_learned_potentials": {"cell_angstrom": [10.5, 10.5, 30.0], "elements": "Si O O Si O O Si O O O O O O O O O O O Si Si O Si O O O O Si Si O O Si O O Si Si O Si O Si Si O O O O Si Si O O O O O O O Si Si O O O Si Si Si O O Si O O O Si O O O Si O O O O Hf O O O O Hf O O O O Hf O O O O O O Hf O Hf O O Hf O O O O Hf Hf Hf Hf Hf O Hf Hf Hf Hf O Hf Hf Hf O Hf O O O O Hf O Hf O O O O O O O O O O Hf O O Hf O Hf O O O Ta O O O O O O O Nb O Nb Nb Ta Nb O O O Nb O O O O O O O O Nb", "tags": "0010011010001101100100001001101110110010011110000110110111001001011101011112112111121122221212222122122211212111212211221112211122121222112221121111111111111111111111111111", "positions_angstrom": [[9.808, 4.388, 6.178], [6.827, 3.411, 7.972], [9.175, 6.968, 12.43], [0.954, 9.727, 6.626], [6.502, 7.398, 5.63], [4.676, 7.097, 10.276], [2.916, 4.355, 9.219], [2.878, 5.903, 8.534], [8.459, 7.586, 9.971], [0.759, 0.532, 5.64], [5.803, 4.938, 6.182], [9.678, 7.114, 7.634], [6.256, 0.416, 15.922], [2.902, 3.608, 10.723], [9.866, 4.404, 7.793], [2.551, 8.065, 9.242], [9.209, 1.553, 11.893], [4.779, 7.23, 7.467], [6.358, 0.833, 6.614], [8.347, 0.361, 11.26], [8.28, 4.0, 5.784], [10.03, 7.358, 6.071], [0.396, 3.266, 5.686], [7.738, 0.859, 7.513], [6.273, 4.596, 10.35], [0.888, 8.255, 5.945], [6.811, 3.658, 6.376], [9.359, 8.042, 11.253], [1.339, 1.69, 11.351], [4.859, 0.7, 7.33], [0.184, 4.443, 9.156], [3.683, 7.776, 12.98], [5.96, 3.048, 12.419], [3.263, 0.778, 7.764], [5.836, 3.486, 9.235], [2.381, 6.396, 11.261], [3.914, 7.117, 8.81], [10.159, 9.804, 7.648], [5.666, 1.722, 11.518], [6.037, 6.415, 6.825], [4.265, 3.652, 8.791], [10.482, 3.289, 13.057], [5.918, 2.046, 9.948], [1.556, 3.768, 8.64], [3.899, 6.75, 11.743], [0.844, 1.93, 6.491], [7.196, 6.24, 7.984], [6.655, 10.052, 5.633], [10.175, 5.834, 5.504], [2.161, 9.657, 15.322], [0.473, 5.959, 9.652], [2.39, 1.992, 7.054], [0.41, 8.216, 10.81], [2.846, 1.939, 10.754], [7.415, 8.677, 6.027], [8.788, 9.43, 11.843], [10.11, 3.563, 10.398], [3.068, 1.107, 9.359], [9.21, 0.554, 8.16], [8.287, 7.394, 8.402], [10.458, 2.533, 11.613], [6.299, 2.237, 5.769], [8.869, 8.301, 5.383], [1.469, 7.176, 10.144], [10.222, 1.77, 7.69], [7.256, 5.29, 12.834], [6.787, 0.556, 11.75], [6.063, 4.614, 11.985], [7.6, 8.695, 7.669], [8.811, 0.369, 9.704], [2.43, 9.941, 7.294], [8.038, 6.543, 13.523], [6.268, 5.488, 20.804], [8.237, 8.413, 19.398], [6.28, 8.054, 20.816], [6.359, 9.024, 24.606], [7.956, 1.571, 20.485], [2.971, 0.219, 20.919], [2.861, 9.027, 24.608], [9.601, 5.423, 20.837], [7.968, 5.329, 18.891], [10.001, 4.658, 18.948], [1.112, 0.404, 18.749], [4.606, 6.621, 22.604], [6.368, 2.785, 20.395], [7.86, 0.322, 18.851], [4.604, 2.623, 24.18], [9.857, 6.585, 24.565], [1.108, 9.346, 22.795], [2.858, 3.772, 24.617], [4.405, 5.597, 18.918], [6.355, 1.33, 24.551], [8.843, 8.742, 15.794], [2.858, 10.461, 23.074], [1.1, 1.376, 22.595], [6.36, 10.462, 23.078], [4.604, 1.371, 22.594], [1.325, 5.699, 19.171], [9.859, 10.465, 23.081], [9.859, 9.029, 24.612], [9.848, 0.49, 20.74], [4.609, 9.344, 22.789], [8.108, 1.374, 22.598], [4.609, 7.877, 24.184], [2.779, 4.182, 19.474], [9.783, 9.829, 18.877], [1.105, 2.623, 24.185], [6.134, 4.357, 18.878], [6.352, 3.772, 24.607], [1.356, 1.405, 20.479], [2.989, 7.866, 14.861], [7.987, 6.64, 20.487], [8.11, 7.878, 24.185], [0.893, 3.231, 19.595], [6.356, 5.212, 23.084], [2.856, 5.213, 23.09], [4.461, 6.869, 20.564], [6.747, 2.762, 17.477], [1.108, 7.88, 24.19], [9.856, 1.333, 24.555], [3.143, 5.348, 21.049], [5.187, 0.319, 18.743], [4.879, 8.128, 18.9], [9.858, 5.215, 23.091], [8.111, 6.624, 22.602], [6.836, 9.05, 15.528], [0.905, 1.64, 15.364], [6.384, 0.171, 20.93], [8.108, 4.098, 22.798], [8.112, 9.346, 22.792], [2.993, 2.661, 20.775], [2.858, 6.584, 24.561], [8.657, 2.457, 15.262], [2.854, 1.33, 24.546], [1.107, 4.099, 22.803], [6.361, 6.582, 24.555], [5.032, 1.556, 17.017], [8.871, 2.792, 19.11], [4.603, 4.095, 22.792], [8.106, 2.626, 24.184], [9.855, 3.774, 24.617], [4.622, 1.491, 20.409], [3.057, 0.918, 17.072], [1.104, 6.626, 22.607], [1.422, 4.37, 14.933], [10.445, 3.131, 14.934], [2.756, 7.86, 20.096], [3.848, 6.002, 15.458], [8.93, 6.062, 14.843], [10.119, 6.394, 17.56], [4.074, 1.386, 11.709], [4.866, 8.316, 15.642], [0.2, 8.335, 19.833], [9.985, 7.269, 15.938], [9.701, 0.653, 17.13], [8.602, 2.19, 17.173], [3.118, 4.307, 15.748], [6.436, 9.282, 19.318], [4.899, 7.118, 17.222], [9.947, 3.619, 16.967], [0.57, 8.899, 17.348], [1.057, 7.246, 14.963], [1.432, 0.204, 16.664], [4.462, 2.923, 18.735], [2.513, 4.189, 17.405], [6.614, 8.405, 17.397], [5.984, 5.643, 17.117], [2.89, 7.501, 17.269], [4.326, 2.906, 15.622], [7.069, 7.746, 13.971], [4.699, 5.446, 12.296], [1.529, 7.537, 18.796]]}, "structure_after_r2SCAN": {"cell_angstrom": [10.5, 10.5, 30.0], "elements": "Si O O Si O O Si O O O O O O O O O O O Si Si O Si O O O O Si Si O O Si O O Si Si O Si O Si Si O O O O Si Si O O O O O O O Si Si O O O Si Si Si O O Si O O O Si O O O Si O O O O Hf O O O O Hf O O O O Hf O O O O O O Hf O Hf O O Hf O O O O Hf Hf Hf Hf Hf O Hf Hf Hf Hf O Hf Hf Hf O Hf O O O O Hf O Hf O O O O O O O O O O Hf O O Hf O Hf O O O Ta O O O O O O O Nb O Nb Nb Ta Nb O O O Nb O O O O O O O O Nb", "tags": "0010011010001101100100001001101110110010011110000110110111001001011101011112112111121122221212222122122211212111212211221112211122121222112221121111111111111111111111111111", "positions_angstrom": [[9.808, 4.388, 6.178], [6.827, 3.411, 7.972], [9.395, 6.868, 12.257], [0.954, 9.727, 6.626], [6.502, 7.398, 5.63], [4.781, 7.023, 10.195], [2.915, 4.351, 9.213], [2.878, 5.903, 8.534], [8.478, 7.636, 9.957], [0.759, 0.532, 5.64], [5.803, 4.938, 6.182], [9.678, 7.114, 7.634], [6.893, 0.486, 15.601], [2.899, 3.605, 10.717], [9.866, 4.404, 7.793], [2.616, 8.079, 9.26], [9.263, 1.563, 11.91], [4.779, 7.23, 7.467], [6.358, 0.833, 6.614], [8.41, 0.361, 11.272], [8.28, 4.0, 5.784], [10.03, 7.358, 6.071], [0.396, 3.266, 5.686], [7.738, 0.859, 7.513], [6.357, 4.562, 10.326], [0.888, 8.255, 5.945], [6.811, 3.658, 6.376], [9.449, 8.058, 11.194], [1.355, 1.652, 11.283], [4.859, 0.7, 7.33], [0.2, 4.45, 9.144], [4.045, 7.841, 12.808], [6.048, 3.013, 12.39], [3.263, 0.778, 7.764], [5.841, 3.474, 9.23], [2.496, 6.43, 11.282], [3.914, 7.117, 8.81], [10.159, 9.804, 7.648], [5.706, 1.696, 11.498], [6.037, 6.415, 6.825], [4.265, 3.652, 8.791], [10.671, 3.412, 12.903], [5.918, 2.027, 9.928], [1.564, 3.771, 8.615], [4.064, 6.717, 11.669], [0.844, 1.93, 6.491], [7.196, 6.24, 7.984], [6.655, 10.052, 5.633], [10.175, 5.834, 5.504], [2.725, 9.708, 15.044], [0.534, 5.947, 9.691], [2.39, 1.992, 7.054], [0.487, 8.268, 10.733], [2.872, 1.932, 10.746], [7.415, 8.677, 6.027], [8.875, 9.425, 11.851], [10.095, 3.525, 10.329], [3.105, 1.101, 9.355], [9.21, 0.554, 8.16], [8.287, 7.394, 8.402], [10.502, 2.539, 11.556], [6.299, 2.237, 5.769], [8.869, 8.301, 5.383], [1.541, 7.173, 10.164], [10.222, 1.77, 7.69], [7.455, 5.189, 12.78], [6.836, 0.533, 11.728], [6.207, 4.573, 11.96], [7.6, 8.695, 7.669], [8.842, 0.371, 9.71], [2.43, 9.941, 7.294], [8.341, 6.412, 13.406], [6.973, 5.512, 20.421], [8.878, 8.464, 18.998], [6.951, 8.058, 20.411], [7.085, 9.03, 24.215], [8.646, 1.584, 20.12], [3.703, 0.228, 20.543], [3.587, 9.033, 24.217], [10.292, 5.414, 20.455], [8.653, 5.358, 18.523], [10.677, 4.647, 18.583], [1.884, 0.246, 18.454], [5.331, 6.627, 22.212], [7.064, 2.796, 20.027], [8.545, 0.409, 18.401], [5.33, 2.629, 23.789], [10.583, 6.591, 24.174], [1.833, 9.352, 22.404], [3.583, 3.778, 24.226], [5.083, 5.631, 18.524], [7.081, 1.336, 24.16], [9.405, 8.779, 15.408], [3.584, 10.467, 22.683], [1.826, 1.382, 22.204], [7.085, 10.468, 22.687], [5.329, 1.377, 22.203], [2.002, 5.665, 18.796], [10.584, 10.471, 22.69], [10.585, 9.035, 24.221], [10.542, 0.501, 20.359], [5.334, 9.35, 22.398], [8.834, 1.38, 22.207], [5.335, 7.883, 23.793], [3.458, 4.176, 19.078], [10.452, 9.798, 18.547], [1.831, 2.629, 23.794], [6.826, 4.401, 18.524], [7.078, 3.778, 24.216], [2.067, 1.388, 20.103], [3.484, 7.907, 14.714], [8.693, 6.668, 20.096], [8.836, 7.884, 23.794], [1.593, 3.176, 19.158], [7.082, 5.218, 22.692], [3.582, 5.219, 22.699], [5.12, 6.888, 20.181], [7.39, 2.804, 17.143], [1.834, 7.886, 23.798], [10.581, 1.339, 24.164], [3.852, 5.339, 20.653], [5.856, 0.357, 18.37], [5.484, 8.183, 18.531], [10.583, 5.221, 22.7], [8.837, 6.63, 22.211], [7.396, 9.104, 15.199], [1.537, 1.654, 15.025], [7.104, 0.169, 20.534], [8.834, 4.104, 22.406], [8.837, 9.352, 22.401], [3.68, 2.666, 20.391], [3.584, 6.59, 24.17], [9.29, 2.258, 15.041], [3.579, 1.336, 24.154], [1.832, 4.105, 22.412], [7.086, 6.588, 24.164], [5.656, 1.633, 16.659], [9.541, 2.819, 18.777], [5.329, 4.101, 22.401], [8.832, 2.632, 23.793], [10.581, 3.78, 24.226], [5.321, 1.521, 20.038], [3.669, 1.061, 16.731], [1.829, 6.632, 22.216], [2.082, 4.302, 14.491], [11.039, 3.151, 14.736], [3.385, 7.846, 19.753], [4.495, 6.048, 15.212], [9.35, 6.02, 14.664], [10.745, 6.38, 17.243], [4.106, 1.395, 11.708], [5.394, 8.434, 15.395], [0.785, 8.258, 19.529], [10.498, 7.27, 15.638], [10.507, 0.683, 16.882], [9.183, 2.086, 16.899], [3.771, 4.322, 15.324], [7.064, 9.297, 18.919], [5.541, 7.116, 16.866], [10.533, 3.625, 16.618], [1.133, 8.85, 17.028], [1.554, 7.225, 14.667], [2.054, 0.264, 16.391], [5.145, 2.968, 18.377], [3.194, 4.187, 16.989], [7.252, 8.42, 17.044], [6.694, 5.704, 16.757], [3.472, 7.512, 16.944], [5.03, 2.969, 15.238], [7.404, 7.642, 13.816], [4.833, 5.402, 12.27], [2.144, 7.522, 18.465]]}, "run_times": ["melt and quench of 2 cells with the learned potential PET-MAD, 64 runs (172 atoms): 2,526 to 6,703 s each on 4 vCPUs (AMD EPYC, Intel Xeon).", "r²SCAN relaxation, 128 runs (172 atoms): 105 to 1,336 s each on 16 vCPUs (AMD EPYC, Intel Xeon).", "HSE06 single point, 4 runs (172 atoms): 536 to 884 s each on 16 vCPUs (AMD EPYC)."]}